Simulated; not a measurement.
{"formula": "Rb3La2InO6", "space_group": "C2/m", "property": "orbital make-up of the electronic states", "method": {"name": "r²SCAN, with Löwdin's projections of the states", "program": "our DFT code", "known_error": "In our tests on 61 crystals, our DFT code and VASP agreed within 0.05 eV on a centre and 1 point on a share nine times in ten, but another choice of orbitals often changes a share by 10 to 60% of itself, and typically moves a centre by 0.1 eV, or by 0.3 for an early metal's d and 0.7 for a metal's p."}, "notes": ["Our DFT code projects the states on free atoms' orbitals, made orthogonal by Löwdin's method, and our own script averages over energy, so counts and shares are approximate.", "A shell's centre is the mean energy of the middle 80% of its filled states, over all its element's atoms, and its marks are the means around their 10% and 90% points. Its count includes its share of the bonds, so a formally empty shell has one too.", "What a shell has below the lowest energy that is counted, as in the 2s bands of N, O and F, is left out, so its count can be short.", "Energies are from the valence-band top, and states are counted down to −12 eV, or −17 for Rb 4p and In 5s. A shell may have gaps between its marks, so its centre is a mean and needn't be a level. Weight in a distant band can pull a mark far out, and the centre too.", "The shares of the highest filled and the lowest empty state are means over any states that are degenerate with them. Those within 0.3 eV can differ, since a flatter band nearby can outweigh that state.", "The d shell of La is wide enough to take in part of the neighbours' states, so its weight in the filled states can be too high.", "The f shell of La is empty in the free atom, so its count is mixed in from other states, and its weight in the filled states depends much on the projection.", "These states are calculated without spin–orbit coupling, which would split In 5p and Rb 4p.", "The remaining notes are on the crystal's structure and ground state.", "The gap in r²SCAN is typically 20 to 30% too narrow, by our tests."], "caution": "Some of these results are doubtful; see the notes after them.", "structure": {"cell": {"a": 6.235, "b": 10.798, "c": 6.85, "beta": 107.57}, "sites": [["Rb", "2a", 0, 0, 0], ["Rb", "4g", 0, 0.3376, 0], ["La", "4h", 0, 0.1669, 0.5], ["In", "2d", 0, 0.5, 0.5], ["O", "4i", 0.2474, 0, 0.6815], ["O", "8j", 0.2166, 0.3438, 0.6815]], "relaxed_in": "r²SCAN", "starting_structure": "a calculated one from the Alexandria database"}, "values": {"filled_shells": {"Rb 4p": {"electrons_per_atom": 5.9, "centre_eV": -10.08, "lower_mark_eV": -10.7, "upper_mark_eV": -9.8}, "La 5d": {"electrons_per_atom": 1.2, "centre_eV": -1.58, "lower_mark_eV": -3.4, "upper_mark_eV": -0.5}, "La 4f": {"electrons_per_atom": 0.2, "centre_eV": -0.64, "lower_mark_eV": -2.2, "upper_mark_eV": -0.2}, "In 5s": {"electrons_per_atom": 0.6, "centre_eV": -4.03, "lower_mark_eV": -6.8, "upper_mark_eV": -3.9}, "In 5p": {"electrons_per_atom": 0.7, "centre_eV": -2.14, "lower_mark_eV": -2.5, "upper_mark_eV": -1.3}, "O 2p": {"electrons_per_atom": 5.0, "centre_eV": -0.97, "lower_mark_eV": -2.5, "upper_mark_eV": -0.2}}, "shares_within_0.3_eV_of_the_valence_band_top_percent": {"O 2p": 90, "La 4f": 2, "La 5d": 2, "the rest": 6}, "shares_within_0.3_eV_of_the_conduction_band_bottom_percent": {"In 5s": 13, "O 2p": 11, "La 5d": 7, "La 4f": 1, "the rest": 68}, "shares_of_the_highest_filled_state_percent": {"O 2p": 92, "La 4f": 2, "the rest": 6}, "shares_of_the_lowest_empty_state_percent": {"In 5s": 12, "O 2p": 9, "La 5d": 6, "the rest": 73}}, "ground_state": {"method": "r²SCAN", "program": "our DFT code", "energy_above_hull_meV_per_atom": 52, "magnetic_order": "none"}, "notes_on_the_results": {"notes": ["The highest energy at which Rb 4p holds most of the states is −9.57 eV, and the next band begins 5.45 eV above that.", "The rest of the states lies in shells that aren't named, such as most elements' outer s, or in no orbital, as between the atoms. At the conduction-band bottom it is so large that the named shells are a poor description. Most metals' empty p shells aren't projected on, so their neighbours' counts and shares take in part of that weight."]}, "run_times": {"this_property": ["Our DFT code, r²SCAN single point with density of states (12 atoms, 100 k-points, 1,089-point k-mesh for the density of states): 66 s on 16 vCPUs (Intel Xeon)."]}}